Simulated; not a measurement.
{"film": "RhSi", "face": "MnP-type RhSi(011)", "precursor": "Rh(CH2CHCH2)(CO)2", "co_reactants": ["SiH4"], "about": "A calculated cycle of thermal atomic layer deposition (ALD), in growth on one face of the film itself, so it says nothing of nucleation on another material. Its values are calculated, and use a measurement only where they say so. The precursor and the process may never have been tried, and volatility wasn't calculated. * marks an adsorbed species, (g) a gas and (s) a solid. Formulas show which atoms are joined, and no multiple bonds.", "caveat": "In rev-vdW-DF2's tests of this slab with Cl, CO and an adatom, a finer k-mesh than the energies' moved an energy of adsorption by up to 0.02 eV (1.2%), and more held layers by 0.05 eV (3.8%), where the percentages are of those energies' mean size. The film is taken to be this form of the crystal, though it may grow in another, or be amorphous.", "series": ["Thermal ALD on MnP-type RhSi(011) with SiH4, in which the metal's precursor changes", "Thermal ALD on MnP-type RhSi(011) from Rh(CH2CHCH2)(CO)2, in which the co-reactant changes", "Thermal ALD from Rh(CH2CHCH2)(CO)2 and SiH4, in which the film or its face changes"], "conditions": "Rh(CH2CHCH2)(CO)2 at 10 Pa for 2 s, then SiH4 at 100 Pa for 10 s, each followed by 5 s in vacuum.", "method": {"slab": "The slab was cut from the crystal at rev-vdW-DF2's lattice (a = 5.570, b = 3.107, c = 6.393 Å), and is 7.0 Å thick, with its lowest 50% of atoms held and Si outermost. In rev-vdW-DF2 it had the lowest surface energy of 38 endings of 9 low-index faces that aren't polar, each in its smallest cell, at chemical potentials midway between those of the film's equilibria with its two neighbouring solids.", "dft": "Plane-wave PAW DFT in our DFT code. Each adsorbed fragment and each step was calculated alone on a slab about 11 to 14 Å wide. Learned potentials proposed poses and paths, and rev-vdW-DF2 gave the structures and the adsorbates' harmonic vibrations. r²SCAN+rVV10, optB88-vdW and RPBE are single points on those. optB88-vdW is close kin to rev-vdW-DF2, so their agreement shows little. RPBE has no dispersion, and can leave a molecule unbound on those structures, which acts as a false barrier to its landing, so its kinetics means little for bulky precursors.", "network": "The steps were listed by rule: the loss of each ligand, the scissions of small fragments, chosen transfers of H and of ligands, and the ways to volatile products. A step outside that list may be faster. A metal complex or silane that any of our cycles doses is taken only in the pose in which it lands, even where a step makes it on the face. Some have a form that is lower by 0.2 to about 2 eV, so such a step can be far too slow. A larger ligand breaks down only by the one or two routes that a rough search with the learned potential PET-MAD found easiest, and takes H in one order. That choice matters: for one Ru precursor, adding other cycles' carbon fragments cut the growth 7 to 600 times, and the precursor's own deposition thousands of times.", "rates": "Harmonic transition-state theory, on the adsorbates' own modes less a saddle's lowest, with those under 50 cm⁻¹ raised to that, and ideal gases with their full entropy. There's no tunnelling, and equivalent paths count once. Diffusion and a molecule's landing in its adsorbed state are assumed to have no barrier. An atom joins or leaves a solid, with no barrier, as a bare adatom. On a flat face a lone one usually lies well above the solid, so the last ligand may leave more easily at a real step or island. A metal atom can also do so with one of the face's O, as at a kink, and in a further run with one halogen. Either can give etching, which may or may not be real. Where DFT's layers of a compound film's own elements, or of Al or Zn, gather into islands, atoms also pass straight between those and the solids, which can speed etching as well as growth, though a step's values are a lone adatom's. Other atoms first have to leave theirs.", "simulation": "Our own mean-field rate equations, with 15 sites a nm² and nothing fitted to measurements, ran from the clean face for up to 100 cycles. Residues can go on building up for thousands, so even a growth that isn't marked as still changing may later fall, or stop. By-products never return, one with a metal, Si or B but no C or H leaves no faster than its vapour pressure in that functional allows (where it isn't also a reactant, and the calculated solids and 100 Pa of O2 can make it up; RPBE's is often many powers of ten above the others', and can give false etching), and the face keeps its structure. In a cycle, residues stay on top and block the face, and a solid that their chemical potentials favour is only noted. The precursor was also run by itself, on the steps that all its cycles on this face share, and once more with its metal's carbides, nitrides, oxides and phosphides free to grow and one atomic layer of the film within reach. Any carbon of its own can also become graphite, with no barrier, in a third such run, and in no other. In those three its own O, and its N except on a nitride, are crowded as its other fragments are. No other solid has a surface of its own, so the model can miss the growth of an oxide that ends a real window. The cycles ended sooner only where they repeated exactly, or were very slow to integrate. Any others are marked as still changing if their deposit varied by over 5% plus 0.005 atoms a nm² in the last 30, unless they swing. A swing's mean can depend on the time steps. The metal and each calculated compound of the film's two elements can grow, with no barrier to nucleation or to mixing, though a bare metal atom reaches a compound only through its pure solid, and one atomic layer of the earlier film can react in each cycle, or in the whole of a reactant's run by itself. Many windows rest on that depth. Si or B that nothing takes up stays adsorbed, so its dose limits itself by assumption. Bare foreign adatoms that are under 1e-20 a site name no solid, unless the face also holds islands of them, or bare carbon chains.", "crowding": "A fragment's binding weakens as in DFT's layers of it, or of one with the same two or more atoms other than H, and steeply beyond the densest, which a small cell can make too sharp for a large ligand. Any other, and NH3, is raised by the layer's spreading pressure times its van der Waals footprint, and if it's volatile by at most its binding. Any attraction in DFT's layers is left out, unless single atoms gather into islands. A gas with a calculated vapour pressure counts as volatile above 1e-4 Pa, a sharp switch that can itself start or stop the growth. Only this cycle's own layers lend their curves, so another cycle on this face may crowd the same fragment differently. A molecule that may lie on top of the layer takes almost no room, so one that evaporates slowly can pile up past a layer. A metal complex's saddle is raised as its reactants are, and any other by the mean of its two sides. There are no hydrogen bonds between unlike species, so NH3 and H2O are hindered too much. In 5678 of our rev-vdW-DF2 calculations of a fragment or a saddle in a layer of another, made after this rule was chosen, the mean rise was 0.52 eV, and 0.80 eV by this rule, whose mean error was 0.50 eV (77% of the rises' mean size). 40% of those layers were of O, CO, Cl or F, and 75% on pure metals. A full layer can jam, since a step's products need their whole size in it, which can give a false lack of growth. Growth can be very sensitive to those sizes: making one residue 7% smaller cut one cycle's a hundredfold, and giving fragments that differ only in H their own sizes, in place of one, moved some onsets by over 200 K, in several functionals alike. The model also assumes that H crowds only H, that bare metal atoms crowd only each other, that a co-reactant's own O, N, halogen, Si, B, Al or Zn species crowd only each other (but for O beside a halide or oxide precursor), and that all the rest crowd each other. In DFT's layers those groups do crowd each other. The assumption stands in for a real layer's defects and for reactions on top of it, so the groups' amounts can add up to more than a real face holds. One further run has a single group. Where a layer was calculated in two cells, and its lone fragment binds more strongly in the wider one than in the narrower, that gain is left out, as is any smaller repulsion."}, "checks_against_measurements": ["This model missed our pass mark against published processes (70% of each outcome right, and temperatures within 50 K, better than guessing their median and 75% in order). So did an earlier version, whose cases guided its changes. It ran at its own doses, on flat faces, and is fitted to no case, but wasn't built blind to any. Growth counted, self-limited or not, at any temperature that the paper tried, unless one foreign solid stayed favoured. The figures are rev-vdW-DF2's. Its new cases are too few for a pass. Of 6 processes that grew the metal, it grew it in 3, but all of those are just old cases with one more dose. In 6 that grew an oxide or a nitride, it grew no metal, but nothing else either. For 7 precursors, its temperatures of decomposition were a mean 219 K from the published ones (42% of the absolute temperature; +162 K with its sign), or 120 K (23%; +40 K) if their carbon can become graphite, against 85 K for guessing their median. Many of the published ones are only upper bounds, and one is disputed. On the old cases, which are no test of the changes, it grew the metal in 19 of the 24 that did (RPBE in 4, and rev-vdW-DF2 in 2 if every adsorbate crowds every other), and wrongly in 3 of the 11 that didn't. It was off by 78 K (16%; +58 K) in 18 lowest reported temperatures of growth, against 47 K for guessing, and by 267 K (50%; +255 K) in 8 of decomposition, or 126 K (24%; +37 K) with graphite, against 86 K. Temperatures outside 50 to 650 °C count as those ends, and without graphite 9 of the 15 precursors didn't decompose below 650 °C. Most of the processes that grew the metal burn the ligands of Ru, Rh or Ir, and none confirms the model's growth from a chloride, or of a silicide or an aluminide.", "Against the tabulated enthalpies of 26 whole reactions of 12 precursors (halides, carbonyls and RuO₄), for each molecule of precursor, the mean absolute error was 1.57 eV (47% of the mean size) in rev-vdW-DF2, 1.59 (47%) in r²SCAN+rVV10, 1.94 (57%) in optB88-vdW and 1.76 (52%) in RPBE. Every one was too far uphill in every method, so the methods' spread doesn't show this error. VASP repeated three of them in all but RPBE, and was a further 0.05 to 0.36 eV uphill (2% to 13% of the error). In rev-vdW-DF2, 93 differences between them of over 0.3 eV (5.1 on average) were 15% off, and 95% had the right sign. So rev-vdW-DF2 missed our pass mark (0.5 eV and 15%). For 3 that burn two precursors' ligands, the mean absolute error was 5.53 eV (8.9% of the mean size) in rev-vdW-DF2, 4.46 (7.1%) in r²SCAN+rVV10, 5.67 (9.1%) in optB88-vdW and 4.88 (7.8%) in RPBE. So rev-vdW-DF2 missed our pass mark (the same).", "Against 15 barriers of small molecules on Ru, Rh, Ir and NiAl, derived from measurements (three are those of functionals that match molecular beams, one of them RPBE), the mean absolute error was 0.41 eV (46% of the mean size) in rev-vdW-DF2, 0.50 (55%) in r²SCAN+rVV10, 0.35 (39%) in optB88-vdW and 0.16 (18%) in RPBE. On average rev-vdW-DF2 put the 7 from the gas 0.56 eV (77%) too low, the 5 splittings on the surface 0.29 eV (31%) too low and the 3 recombinations 0.28 eV (22%) too high. In rev-vdW-DF2, 29 differences between them of over 0.2 eV (0.87 on average) were 58% off, and 86% had the right sign. So rev-vdW-DF2 missed our pass mark (0.2 eV and 25%, with differences under 50% off and 85% right in sign). RPBE met it. Trends between faces are barely tested. No measured case had a halogen, a precursor or a large ligand, or was on Mo or a silicide.", "Against 9 binding energies of H, O and small molecules on Ru, Rh and Ir, derived from measurements, the mean absolute error was 0.33 eV (29% of the mean size) in rev-vdW-DF2, 0.49 (43%) in r²SCAN+rVV10, 0.33 (29%) in optB88-vdW and 0.29 (25%) in RPBE. In rev-vdW-DF2, all of them were too strong. RPBE's error is mostly that of NH₃ and two alkanes, which it binds too weakly or not at all. In rev-vdW-DF2, 7 differences between them of over 0.2 eV (0.61 on average) were 25% off, and 100% had the right sign. So rev-vdW-DF2 missed our pass mark (0.2 eV and 25%, with differences under 50% off and 85% right in sign). Trends between faces are barely tested. No measured case had a halogen, a precursor or a large ligand, or was on Mo or a compound."], "this_network": {"fragments": 57, "steps": {"with a saddle": 80, "with no saddle on their lowest proposed path": 4, "with an estimated top": 3, "left out for want of a value": 1}, "layers": 15, "left_out": ["Rh(CH2CHCH2)* + H* → Rh* + CH3CHCH2*"]}, "how_steps_are_given": "Each functional's list is the reaction energy and the barrier (electronic, in eV), and log10 of the rate constant per second at 200, 300 and 400 °C. All are for the bare face, and count from reactants that lie apart, so crowding changes them. A rate is the constant times each reactant's coverage, and a landing's is for one site at its dose's pressure. The bonds and the prefactor are rev-vdW-DF2's, and the prefactor goes with the electronic barrier at 300 °C. The lists of fastest steps rank only scissions, chosen transfers and desorption, and not additions or most other reverse steps, which may be faster.", "cycle": {"simulation": "rev-vdW-DF2's at 275 °C", "outcome": "self-limited growth", "its last cycle's balance for each Rh atom, to two figures, without traces but with side reactions, which an endless supply of gas can make huge": "Rh(CH2CHCH2)(CO)2(g) + 1.3 SiH4(g) → 0.33 Rh3Si4(s) + 0.93 CH3CHCH2(g) + 0.06 CH2CCH2(g) + 2 CO(g) + 2.2 H2(g)", "route": "One closed route along that cycle's net flows, for one unit of Rh3Si4. Others run beside it, so its net reaction needn't be the balance.", "net": {"reaction": "3 Rh(CH2CHCH2)(CO)2(g) + 4 SiH4(g) → Rh3Si4(s) + 3 CH3CHCH2(g) + 6 CO(g) + 13/2 H2(g)", "electronic energy, and free energy at 200, 300 and 400 °C with each gas at 1 bar, in eV": {"rev-vdW-DF2": [-3.66, -8.9, -9.94, -10.97], "r²SCAN+rVV10": [-3.8, -9.04, -10.08, -11.11], "optB88-vdW": [-3.16, -8.4, -9.43, -10.47], "RPBE": [-2.56, -7.8, -8.83, -9.87]}, "agreement": "The functionals agree on the sign at 300 °C, where they differ by up to 1.25 eV, or 13% of its mean size.", "by_other_methods": {"about": "Enthalpy at 298 K, partly from measurement. The gases and the solid's free atoms are in each method, in Gaussians, with rev-vdW-DF2's vibrations. The atoms condense by their elements' measured enthalpies of sublimation (CRC Handbook, 2000), and a compound forms from its elements in rev-vdW-DF2. It has no spin–orbit coupling, whose lowering of a heavy atom would put deposition further downhill. No rate or simulation uses it. Against the tabulated enthalpies of 12 reductions of gaseous halides and oxides by H₂, the mean absolute error was 0.46 eV (20% of the mean size) in ωB97M-V, 0.55 (23%) in ωB97M(2) and 0.35 (15%) in CCSD(T). So ωB97M-V missed our pass mark (0.5 eV and 15%). On the 26 reactions by which the slabs' methods were checked, the mean absolute error was 0.72 eV (21% of the mean size) in ωB97M-V, 0.85 (25%) in ωB97M(2) and 0.32 (9.4%) in CCSD(T). On the 3 that burn ligands, the mean absolute error was 1.68 eV (2.7% of the mean size) in ωB97M-V, 1.68 (2.7%) in ωB97M(2) and 0.32 (2.1%) in CCSD(T) (on the 1 that gave a value). No scored case had Rh or Ir.", "enthalpy_at_25_°C_eV": {"CCSD(T)": -6.19, "ωB97M-V": -6.88, "ωB97M(2)": -5.08}}}, "doses": [{"dose": "Rh(CH2CHCH2)(CO)2", "sum": "3 Rh(CH2CHCH2)(CO)2(g) + 3 Si* → 3 RhSi(s) + 3/2 CH3CHCH2(g) + 3/2 CH2CHCH* + 6 CO(g)", "steps": [{"step": "Rh(CH2CHCH2)(CO)2(g) → Rh(CH2CHCH2)(CO)2*", "times": "3", "rev-vdW-DF2": [-2.82, 0.0, 3.8, 3.7, 3.7], "r²SCAN+rVV10": [-3.15, 0.0, 3.8, 3.7, 3.7], "optB88-vdW": [-2.73, 0.0, 3.8, 3.7, 3.7], "RPBE": [-1.04, 0.0, 3.8, 3.7, 3.7]}, {"step": "Rh(CH2CHCH2)(CO)2* → Rh(CH2CHCH2)(CO)* + CO*", "times": "3", "rev-vdW-DF2": [-0.21, 0.5, 8.4, 9.3, 10.0], "r²SCAN+rVV10": [-0.16, 0.57, 7.6, 8.6, 9.4], "optB88-vdW": [-0.3, 0.42, 9.2, 10.0, 10.5], "RPBE": [-0.4, 0.41, 9.4, 10.1, 10.6], "bonds_at_the_saddle": "Rh–C 4.05 Å", "log10_prefactor": 13.7}, {"step": "Rh(CH2CHCH2)(CO)* → Rh(CH2CHCH2)* + CO*", "times": "3", "note": "Its top isn't a converged saddle, but is held where a learned potential's was.", "rev-vdW-DF2": [0.4, -2.2, 0.3, 2.1], "r²SCAN+rVV10": [0.49, 1.59, -4.5, -1.5, 0.5], "optB88-vdW": [0.44, -2.1, 0.4, 2.1], "RPBE": [0.36, 1.43, -2.8, -0.2, 1.6], "log10_prefactor": 12.4}, {"step": "Rh(CH2CHCH2)* → Rh* + CH2CHCH2*", "times": "3", "note": "Its lowest proposed path had no saddle. Any further barrier is the height of a pose on that path over the lowest one.", "rev-vdW-DF2": [0.77, 1.04, 1.8, 3.8, 5.1], "r²SCAN+rVV10": [0.86, 1.14, 0.7, 2.9, 4.4], "optB88-vdW": [0.7, 0.99, 2.4, 4.2, 5.5], "RPBE": [0.77, 1.18, 0.3, 2.5, 4.1], "log10_prefactor": 12.9}, {"step": "CH2CHCH2* → CH2CHCH* + H*", "times": "3/2", "rev-vdW-DF2": [0.12, 0.94, 3.6, 5.2, 6.3], "r²SCAN+rVV10": [0.05, 0.99, 3.1, 4.8, 5.9], "optB88-vdW": [0.11, 0.97, 3.4, 5.0, 6.2], "RPBE": [0.23, 0.99, 3.2, 4.8, 6.0], "bonds_at_the_saddle": "C–H 1.19 Å", "log10_prefactor": 13.5}, {"step": "CH2CHCH2* + H* → CH3CHCH2*", "times": "3/2", "rev-vdW-DF2": [0.0, 0.62, 7.1, 8.2, 9.0], "r²SCAN+rVV10": [0.06, 0.7, 6.3, 7.5, 8.3], "optB88-vdW": [-0.02, 0.68, 6.5, 7.7, 8.5], "RPBE": [-0.05, 0.69, 6.3, 7.6, 8.4], "bonds_at_the_saddle": "C–H 1.47 Å", "log10_prefactor": 13.6}, {"step": "CH3CHCH2* → CH3CHCH2(g)", "times": "3/2", "rev-vdW-DF2": [0.96, 0.96, 8.3, 9.9, 11.1], "r²SCAN+rVV10": [1.1, 1.1, 6.8, 8.7, 10.0], "optB88-vdW": [1.02, 1.02, 7.6, 9.4, 10.6], "RPBE": [0.26, 0.26, 13.0, 13.1, 13.1], "log10_prefactor": 18.4}, {"step": "CO* → CO(g)", "times": "6", "rev-vdW-DF2": [1.28, 1.28, 3.1, 5.3, 6.8], "r²SCAN+rVV10": [1.32, 1.32, 2.7, 5.0, 6.5], "optB88-vdW": [1.23, 1.23, 3.6, 5.7, 7.2], "RPBE": [0.81, 0.81, 8.1, 9.4, 10.4], "log10_prefactor": 16.6}, {"step": "Rh* → Rh(s)", "times": "3", "reaction_energy_eV": {"rev-vdW-DF2": -0.7, "r²SCAN+rVV10": -0.77, "optB88-vdW": -0.65, "RPBE": -0.54}}, {"step": "3/4 Rh(s) + Si* → 1/4 Rh3Si4(s)", "times": "4", "reaction_energy_eV": {"rev-vdW-DF2": -0.84, "r²SCAN+rVV10": -1.01, "optB88-vdW": -0.78, "RPBE": -0.84}}, {"step": "Rh3Si4(s) → 3 RhSi(s) + Si*", "reaction_energy_eV": {"rev-vdW-DF2": -0.31, "r²SCAN+rVV10": -0.2, "optB88-vdW": -0.33, "RPBE": -0.3}}]}, {"dose": "SiH4", "sum": "3 RhSi(s) + 3/2 CH2CHCH* + 4 SiH4(g) → Rh3Si4(s) + 3/2 CH3CHCH2(g) + 13/2 H2(g) + 3 Si*", "steps": [{"step": "SiH4(g) → SiH4*", "times": "4", "rev-vdW-DF2": [-0.42, 0.0, 5.2, 5.1, 5.1], "r²SCAN+rVV10": [-0.51, 0.0, 5.2, 5.1, 5.1], "optB88-vdW": [-0.37, 0.0, 5.2, 5.1, 5.1], "RPBE": [0.14, 0.14, 1.1, 1.6, 1.9]}, {"step": "SiH4* → SiH3* + H*", "times": "4", "rev-vdW-DF2": [-1.01, 0.09, 12.1, 12.3, 12.4], "r²SCAN+rVV10": [-1.13, 0.12, 11.8, 12.0, 12.2], "optB88-vdW": [-0.97, 0.05, 12.5, 12.6, 12.7], "RPBE": [-0.95, 0.05, 12.5, 12.6, 12.7], "bonds_at_the_saddle": "Si–H 1.60 Å", "log10_prefactor": 13.1}, {"step": "SiH3* → SiH2* + H*", "times": "4", "rev-vdW-DF2": [-0.09, 0.2, 11.1, 11.4, 11.6], "r²SCAN+rVV10": [-0.11, 0.19, 11.1, 11.4, 11.7], "optB88-vdW": [-0.14, 0.19, 11.1, 11.4, 11.7], "RPBE": [-0.1, 0.2, 11.0, 11.4, 11.6], "bonds_at_the_saddle": "Si–H 1.99 Å", "log10_prefactor": 13.1}, {"step": "SiH2* → SiH* + H*", "times": "4", "rev-vdW-DF2": [0.03, 0.46, 8.1, 8.9, 9.5], "r²SCAN+rVV10": [0.0, 0.49, 7.8, 8.7, 9.3], "optB88-vdW": [0.04, 0.52, 7.4, 8.3, 9.0], "RPBE": [-0.13, 0.36, 9.2, 9.8, 10.2], "bonds_at_the_saddle": "Si–H 1.71 Å", "log10_prefactor": 12.9}, {"step": "SiH* → Si* + H*", "times": "4", "rev-vdW-DF2": [-0.23, 0.35, 9.7, 10.3, 10.7], "r²SCAN+rVV10": [-0.21, 9.4, 10.1, 10.5], "optB88-vdW": [-0.28, 9.4, 10.1, 10.5], "RPBE": [-0.21, 0.4, 9.1, 9.8, 10.3], "bonds_at_the_saddle": "Si–H 1.58 Å", "log10_prefactor": 13.4}, {"step": "CH2CHCH* + H* → CH2CHCH2*", "times": "3/2", "rev-vdW-DF2": [-0.12, 0.82, 4.5, 6.1, 7.2], "r²SCAN+rVV10": [-0.05, 0.95, 3.2, 5.0, 6.2], "optB88-vdW": [-0.11, 0.85, 4.2, 5.8, 6.9], "RPBE": [-0.23, 0.75, 5.3, 6.7, 7.7], "bonds_at_the_saddle": "C–H 1.19 Å", "log10_prefactor": 13.3}, {"step": "CH2CHCH2* + H* → CH3CHCH2*", "times": "3/2", "values": "as above"}, {"step": "CH3CHCH2* → CH3CHCH2(g)", "times": "3/2", "values": "as above"}, {"step": "3 RhSi(s) + Si* → Rh3Si4(s)", "reaction_energy_eV": {"rev-vdW-DF2": 0.31, "r²SCAN+rVV10": 0.2, "optB88-vdW": 0.33, "RPBE": 0.3}}, {"step": "2 H* → H2*", "times": "13/2", "note": "Its top is the highest of several saddles.", "rev-vdW-DF2": [0.52, 0.73, 6.4, 7.7, 8.5], "r²SCAN+rVV10": [0.69, 0.84, 5.3, 6.7, 7.7], "optB88-vdW": [0.55, 0.88, 4.9, 6.4, 7.5], "RPBE": [0.46, 0.84, 5.3, 6.7, 7.7], "bonds_at_the_saddle": "H–H 1.30 Å", "log10_prefactor": 14.1}, {"step": "H2* → H2(g)", "times": "13/2", "rev-vdW-DF2": [0.05, 0.05, 11.7, 11.7, 11.6], "r²SCAN+rVV10": [0.05, 0.05, 11.7, 11.7, 11.6], "optB88-vdW": [0.07, 0.07, 11.6, 11.5, 11.5], "RPBE": [-0.01, 0.0, 12.4, 12.3, 12.1], "log10_prefactor": 12.2}]}]}, "competing_reactions": {"fastest_steps_of_each_reactant_and_ligand": {"Rh(CH2CHCH2)(CO)2*": [{"step": "Rh(CH2CHCH2)(CO)2* → Rh(CO)2* + CH2CHCH2*", "rev-vdW-DF2": [-0.45, 0.15, 12.2, 12.5, 12.7], "r²SCAN+rVV10": [-0.45, 0.16, 12.0, 12.3, 12.5], "optB88-vdW": [-0.54, 0.06, 13.0, 13.1, 13.1], "RPBE": [-0.83, 0.0, 13.0, 13.1, 13.1], "bonds_at_the_saddle": "Rh–C 2.67 Å", "log10_prefactor": 13.7}, {"step": "Rh(CH2CHCH2)(CO)2* + H* → Rh(CO)2* + CH3CHCH2*", "note": "Its top isn't a converged saddle, but is held where a learned potential's was.", "rev-vdW-DF2": [-0.45, 9.5, 10.2, 10.7], "r²SCAN+rVV10": [-0.39, 0.45, 8.7, 9.5, 10.1], "optB88-vdW": [-0.56, 0.32, 10.1, 10.7, 11.1], "RPBE": [-0.88, 0.28, 10.6, 11.1, 11.4], "log10_prefactor": 13.5}, {"step": "Rh(CH2CHCH2)(CO)2* → Rh(CH2CHCH2)(CO)* + CO*", "values": "as above"}, {"step": "Rh(CH2CHCH2)(CO)2* → Rh(CH2CHCH2)(CO)2(g)", "rev-vdW-DF2": [2.82, 2.82, -9.8, -4.8, -1.2], "r²SCAN+rVV10": [3.15, 3.15, -13.4, -7.7, -3.7], "optB88-vdW": [2.73, 2.73, -8.9, -4.0, -0.5], "RPBE": [1.04, 1.04, 9.2, 10.9, 12.2], "log10_prefactor": 20.1}], "SiH4*": [{"step": "SiH4* → SiH3* + H*", "values": "as above"}, {"step": "SiH4* → SiH4(g)", "rev-vdW-DF2": [0.42, 0.42, 11.1, 11.7, 12.1], "r²SCAN+rVV10": [0.51, 0.51, 10.1, 10.9, 11.5], "optB88-vdW": [0.37, 0.37, 11.6, 12.2, 12.5], "RPBE": [-0.14, 0.0, 13.0, 13.1, 13.1], "log10_prefactor": 15.4}], "CH2CHCH2*": [{"step": "CH2CHCH2* → CH2CHCH* + H*", "values": "as above"}, {"step": "CH2CHCH2* → CH2CCH2* + H*", "rev-vdW-DF2": [0.42, 1.26, 1.0, 3.0, 4.5], "r²SCAN+rVV10": [1.33, 0.2, 2.4, 3.9], "optB88-vdW": [0.43, 1.4, -0.5, 1.7, 3.4], "RPBE": [0.63, 1.48, -1.3, 1.1, 2.8], "bonds_at_the_saddle": "C–H 1.72 Å", "log10_prefactor": 14.1}], "CO*": [{"step": "CO* → CO(g)", "values": "as above"}, {"step": "CO* → C* + O*", "rev-vdW-DF2": [1.58, 2.48, -13.8, -9.2, -6.0], "r²SCAN+rVV10": [1.52, 2.57, -14.7, -10.0, -6.7], "optB88-vdW": [1.5, 2.41, -13.0, -8.6, -5.5], "RPBE": [1.65, 2.48, -13.8, -9.2, -6.0], "bonds_at_the_saddle": "C–O 2.26 Å", "log10_prefactor": 12.6}]}, "the_precursor_alone": {"about": "One dose and purge of the precursor on the clean face at 400 °C, in rev-vdW-DF2's simulation.", "gases_given_off_less_taken_up_per_nm2": {"CO(g)": 83, "Rh(CH2CHCH2)(CO)2(g)": -42, "CH3CHCH2(g)": 23, "CH2CCH2(g)": 14, "C2H2(g)": 6.9, "H2(g)": 0.53, "C2H4(g)": 0.073}, "left_on_each_nm2": {"C2*": 0.12, "Rh*": 0.094}, "one_of_its_routes": "Rh(CH2CHCH2)(CO)2(g) → Rh(s) + 1/2 CH3CHCH2(g) + 1/2 CH2CCH2(g) + 2 CO(g)", "steps": [{"step": "Rh(CH2CHCH2)(CO)2(g) → Rh(CH2CHCH2)(CO)2*", "values": "as above"}, {"step": "Rh(CH2CHCH2)(CO)2* → Rh(CH2CHCH2)(CO)* + CO*", "values": "as above"}, {"step": "Rh(CH2CHCH2)(CO)* → Rh(CH2CHCH2)* + CO*", "values": "as above"}, {"step": "Rh(CH2CHCH2)* → Rh* + CH2CHCH2*", "values": "as above"}, {"step": "CH2CHCH2* → CH2CCH2* + H*", "times": "1/2", "values": "as above"}, {"step": "CH2CHCH2* + H* → CH3CHCH2*", "times": "1/2", "values": "as above"}, {"step": "CH3CHCH2* → CH3CHCH2(g)", "times": "1/2", "values": "as above"}, {"step": "CH2CCH2* → CH2CCH2(g)", "times": "1/2", "rev-vdW-DF2": [1.84, 1.84, -0.6, 2.6, 4.9], "r²SCAN+rVV10": [2.06, 2.06, -3.0, 0.7, 3.2], "optB88-vdW": [1.79, 1.79, -0.1, 3.1, 5.3], "RPBE": [0.94, 0.94, 9.0, 10.6, 11.7], "log10_prefactor": 18.8}, {"step": "CO* → CO(g)", "times": "2", "values": "as above"}, {"step": "Rh* → Rh(s)", "values": "as above"}]}, "by_thermodynamics": {"about": "Each reactant's most favourable overall reaction by itself or with the film, whatever its rate, among the calculated solids and this network's gases, by rev-vdW-DF2's free energy at 300 °C.", "Rh(CH2CHCH2)(CO)2": {"reaction": "4 RhSi(s) + Rh(CH2CHCH2)(CO)2(g) → Rh5Si3(s) + SiO2(s) + 15/4 C(s) + 5/4 CH4(g)", "electronic energy, and free energy at 200, 300 and 400 °C with each gas at 1 bar, in eV": {"rev-vdW-DF2": [-7.3, -6.84, -6.76, -6.67], "r²SCAN+rVV10": [-7.89, -7.44, -7.36, -7.26], "optB88-vdW": [-7.48, -7.03, -6.95, -6.85], "RPBE": [-5.54, -5.08, -5.0, -4.91]}, "agreement": "The functionals agree on the sign at 300 °C, where they differ by up to 2.36 eV, or 36% of its mean size."}, "SiH4": {"reaction": "3 RhSi(s) + SiH4(g) → Rh3Si4(s) + 2 H2(g)", "electronic energy, and free energy at 200, 300 and 400 °C with each gas at 1 bar, in eV": {"rev-vdW-DF2": [-0.26, -0.77, -0.87, -0.97], "r²SCAN+rVV10": [-0.26, -0.77, -0.87, -0.97], "optB88-vdW": [-0.15, -0.66, -0.75, -0.85], "RPBE": [-0.06, -0.58, -0.67, -0.77]}, "agreement": "The functionals agree on the sign at 300 °C, where they differ by up to 0.20 eV, or 25% of its mean size."}}, "decomposition_in_the_gas": {"method": "Single points in Gaussian bases in our DFT code, on PBE0-D3(BJ) structures, for the single steps that a search with the learned potential OrbMol-v2 found likeliest. Saddles have transition-state theory's rates, and bonds that break without one a ceiling, from rejoining at every collision. The rates are for 10 Pa of the vapour in 100 Pa of N2, and are forward ones alone, so less is lost where the products rejoin. Surfaces, chains and routes of several steps aren't counted, and can be far faster. Against 5 measured rates of silanes' and aluminium alkyls' eliminations at high pressure, the rates were off by a mean factor of 18.1 in ωB97M-V, 19.8 in PBE0-D3(BJ) and 86.0 in r²SCAN-D4. As free-energy barriers, in ωB97M-V, 8 differences between them of over 0.2 eV (0.68 on average) were 29% off, and 100% had the right sign. So ωB97M-V missed our pass mark (tenfold, with differences under 50% off and 85% right in sign). No transition metal's rate was checked, nor the slowing at low pressure. These rates aren't in the simulation.", "Rh(CH2CHCH2)(CO)2": {"fastest_at_400_°C": "Rh(CH2CHCH2)(CO)2 → Rh(CH2CHCH2)(CO) + CO", "log10 of a ceiling on the calculated channels' forward rate per second at 200, 300 and 400 °C": {"ωB97M-V": [-1.3, 1.8, 3.7], "PBE0-D3(BJ)": [-3.8, 0.0, 2.5], "r²SCAN-D4": [-5.3, -1.3, 1.5], "ωB97M(2)": [-3.3, 0.4, 2.8], "CCSD(T)": [-2.2, 1.2, 3.3]}}, "SiH4": {"fastest_at_400_°C": "SiH4 → SiH2 + H2", "doubts": ["This molecule is one of the check's. At 837 °C and high pressure, ωB97M-V's rate for single molecules is 7.4 times too slow."], "log10 of the calculated channels' forward rate per second at 200, 300 and 400 °C": {"ωB97M-V": [-13.9, -9.4, -6.3], "PBE0-D3(BJ)": [-14.8, -10.2, -6.9], "r²SCAN-D4": [-15.2, -10.5, -7.2], "ωB97M(2)": [-14.9, -10.2, -7.0], "CCSD(T)": [-14.4, -9.8, -6.7]}}}}, "simulated_growth": {"about": "Simulated every 25 °C. Growth is the metal's atoms a nm² in the last cycle, and counts from 0.15. It's unlimited, as in chemical vapour deposition, if it's over 30 or if a dose of the precursor by itself still deposits over a quarter as much after 200 to 1,900 s of it, on the shared steps, which lack any traps or routes that this cycle's add. That deposit may then still be changing, by tenfold or more. What one reactant deposits otherwise is named at about that share, and etching is a net loss of the metal. Such rates assume an endless supply of gas. Self-limited growth needn't be saturated, since the cycle may clear the residues that stop a reactant by itself. A window is where growth is self-limited, the metal's share of the deposit is within 9 at.% of the film's, the precursor doesn't go on depositing with its residues, and no foreign solid is named. One is named only if it's favoured at the end of every dose (in unlimited growth, of the precursor's), among the elements and the incomplete set of compounds, nearly all binary, that were calculated. The face also has to hold over one atom a nm² of each of its foreign elements, even if only in whole ligands, so a solid may be favoured within a window too. Of several, the one that gains most for each of its atoms is named, though another may be more stable. Where the cycles swing, and no solid passes that test in all of them, one that passes it in over half of them is named. All four functionals put every checked deposition from a halide, a carbonyl or RuO4 too far uphill, by about half of its enthalpy's mean size, so a lack of growth, or etching, may be false even where they agree.", "doubt": "At 225 to 325 °C in rev-vdW-DF2; 350 °C in r²SCAN+rVV10; 200 to 350 °C in optB88-vdW; 200 to 250 and 625 °C in RPBE the deposit's ratio of Si to Rh is over an eighth off 1, so some or all of it is another silicide or the metal, though it counts as RhSi. Any metal from the precursor by itself grows at this compound face's rates, though it would soon cover the face, so such growth may be false. The precursor's carbon has no sink in the model's main runs, so any that stays shuts the face, and limits the growth by assumption. A lack of deposition by the precursor alone, or a window's upper end, is therefore no sign that it's stable. In the other limit, if its carbon can also become graphite with no barrier, which may be too easy, the precursor alone first goes on depositing at 300 °C in rev-vdW-DF2. Only bare C atoms and chains become graphite, so any other fragments can jam the face, and delay that by over 100 K. In rev-vdW-DF2 at 275 °C more of the metal goes into Rh3Si4 than into RhSi. It counts as the film because the whole deposit is within 9 at.% of its composition. At 100 °C in RPBE the cycles don't settle, but swing, and their mean is given. Such swings need the model's uniform layer, and may not be real. In rev-vdW-DF2 at 325 to 375 °C a dose converts or removes nearly all of the main solid in the one layer within reach, so with a deeper reach it might go on.", "rev-vdW-DF2": {"outcomes": {"50 to 75 °C": "no growth of RhSi", "100 to 150 °C": "no growth of RhSi, with solid C favoured", "175 to 200 °C": "self-limited growth, with solid SiC favoured", "225 to 300 °C": "self-limited growth", "325 °C": "self-limited growth; a dose converts or removes nearly all of the main solid within reach, so the amounts may depend on that assumed depth", "350 to 375 °C": "unlimited growth, with solid C favoured; a dose converts or removes nearly all of the main solid within reach, so the amounts may depend on that assumed depth", "400 to 650 °C": "unlimited growth, with solid C favoured"}, "°C": [100, 150, 200, 250, 300, 350, 400], "Rh in a cycle": [0, 0.0092, 2.4, 4.5, 11, 17, 42], "Si in a cycle": [0, 0.012, 3.2, 6.0, 15, 23, 56], "Rh from the precursor alone, with no sink for its carbon": [0, 0.0074, 0.025, 0.013, 0.43, 14, 41], "Rh from the precursor alone, if its residues can form solids, and its carbon graphite, with no barrier": [0, 0.0074, 0.025, 0.013, 0.47, 14, 45], "C left in broken ligands by its first dose": [3.2, 7.8, 9.2, 0.93, 0.27], "at_150_°C_where_the_cycles_give_no_growth": {"left_on_each_nm2": {"Si*": 15, "Rh(CH2CHCH2)(CO)*": 2.8}, "most_limiting_step": "Rh(CO)* → Rh* + CO*, in the dose and purge of SiH4. Its barrier on the bare face is 1.24 eV. Made ten times faster both ways, it raises the growth a few cycles later from 0.0092 to 0.1, the most of 19 tried that pile up no residue. Over the last 20 of 200 more cycles the mean growth is 0.37 with that haste, and 0.0092 without. It makes a bare adatom, which real growth may not need."}}, "r²SCAN+rVV10": {"outcomes": {"50 to 100 °C": "no growth of RhSi", "125 °C": "no growth of RhSi, with solid SiC favoured", "150 to 200 °C": "no growth of RhSi, with solid C favoured", "225 to 275 °C": "self-limited growth, with solid SiC favoured", "300 to 325 °C": "self-limited growth, with solid C favoured", "350 °C": "self-limited growth", "375 °C": "unlimited growth, with solid C favoured", "400 to 425 °C": "unlimited growth, with solid C favoured; a dose converts or removes nearly all of the main solid within reach, so the amounts may depend on that assumed depth", "450 to 650 °C": "unlimited growth, with solid C favoured"}, "°C": [100, 150, 200, 250, 300, 350, 400], "Rh in a cycle": [0, 0, 0.0065, 2.8, 4.3, 7.2, 16], "Si in a cycle": [0, 0, 0.0086, 3.7, 5.8, 9.6, 21], "Rh from the precursor alone, with no sink for its carbon": [0, 0, 0, 0.027, 0.04, 0.91, 12], "Rh from the precursor alone, if its residues can form solids, and its carbon graphite, with no barrier": [0, 0, 0, 0.027, 0.043, 1.0, 14], "C left in broken ligands by its first dose": [1.8, 2.2, 5.3, 5.2, 1.8], "at_200_°C_where_the_cycles_give_no_growth": {"left_on_each_nm2": {"Si*": 15, "Rh(CH2CHCH2)(CO)*": 2.8}, "most_limiting_step": "Rh(CO)* → Rh* + CO*, in the dose and purge of SiH4. Its barrier on the bare face is 1.32 eV. Made ten times faster both ways, it raises the growth a few cycles later from 0.0065 to 0.21, the most of 19 tried that pile up no residue. Over the last 20 of 200 more cycles the mean growth is 0.17 with that haste, and 0.0065 without. It makes a bare adatom, which real growth may not need."}}, "optB88-vdW": {"outcomes": {"50 to 100 °C": "no growth of RhSi", "125 °C": "no growth of RhSi, with solid SiC favoured", "150 °C": "self-limited growth, with solid SiO2 favoured", "175 °C": "self-limited growth, with solid SiC favoured", "200 to 300 °C": "self-limited growth", "325 to 350 °C": "self-limited growth; a dose converts or removes nearly all of the main solid within reach, so the amounts may depend on that assumed depth", "375 to 400 °C": "unlimited growth, with solid C favoured; a dose converts or removes nearly all of the main solid within reach, so the amounts may depend on that assumed depth", "425 to 650 °C": "unlimited growth, with solid C favoured"}, "°C": [100, 150, 200, 250, 300, 350, 400], "Rh in a cycle": [0, 0.72, 2.9, 4.6, 13, 15, 18], "Si in a cycle": [0, 0.95, 3.9, 6.1, 17, 19, 24], "Rh from the precursor alone, with no sink for its carbon": [0, 0, 0.019, 0, 0.06, 1.6, 16], "Rh from the precursor alone, if its residues can form solids, and its carbon graphite, with no barrier": [0, 0, 0.019, 0, 0.064, 17], "C left in broken ligands by its first dose": [2.7, 0.44, 4.2, 8.4, 15, 15, 0.033], "at_125_°C_where_the_cycles_give_no_growth": {"left_on_each_nm2": {"Si*": 15, "Rh(CO)2*": 2.8, "Rh(CH2CHCH2)(CO)*": 0.44, "Rh(CO)*": 0.31}, "most_limiting_step": "Rh(CO)* → Rh* + CO*, in the dose and purge of SiH4. Its barrier on the bare face is 1.16 eV. Made ten times faster both ways, it raises the growth a few cycles later from 0.076 to 0.23, the most of 12 tried that pile up no residue. Over the last 20 of 200 more cycles the mean growth is 0.21 with that haste, and 0.076 without. It makes a bare adatom, which real growth may not need."}}, "RPBE": {"outcomes": {"50 to 100 °C": "no growth of RhSi", "125 to 225 °C": "self-limited growth", "250 °C": "self-limited growth; a dose converts or removes nearly all of the main solid within reach, so the amounts may depend on that assumed depth", "275 to 300 °C": "unlimited growth, with solid C favoured; a dose converts or removes nearly all of the main solid within reach, so the amounts may depend on that assumed depth", "325 to 600 °C": "unlimited growth, with solid C favoured", "625 to 650 °C": "unlimited growth"}, "°C": [100, 150, 200, 250, 300, 350, 400], "Rh in a cycle": [0.075, 4.7, 6.4, 10, 13, 13, 22], "Si in a cycle": [0.077, 4.9, 7.5, 14, 17, 17, 29], "Rh from the precursor alone, with no sink for its carbon": [0, 0.022, 0.0064, 1.2, 7.5, 43, 310], "Rh from the precursor alone, if its residues can form solids, and its carbon graphite, with no barrier": [0, 0.022, 0.0064, 1.2, 7.5, 43, 310], "still_changing_in_the_last_cycle": "75 °C", "where_the_layer_swings_from_cycle_to_cycle_so_that_the_last_ones'_mean_is_given": "100 and 250 °C", "C left in broken ligands by its first dose": [0.072, 0.21, 4.8, 11, 1.5, 0.011, 0], "at_100_°C_where_the_cycles_give_no_growth": {"left_on_each_nm2": {"SiCH2CHCH2*": 3.2, "Rh(CH2CHCH2)(CO)*": 2.6, "Si*": 0.84, "Rh(CO)*": 0.16}}}, "rev-vdW-DF2, if every adsorbate crowds every other": {"50 to 100 °C": "no growth of RhSi", "125 °C": "no growth of RhSi, with solid C favoured", "150 to 175 °C": "no growth of RhSi", "200 °C": "self-limited growth", "225 °C": "self-limited growth, with solid SiC favoured", "250 to 275 °C": "self-limited growth", "300 to 375 °C": "unlimited growth, with solid C favoured", "400 to 600 °C": "no growth of RhSi", "625 to 650 °C": "unlimited growth, with solid C favoured"}}, "one_simulated_cycle": {"about": "Cycle 4 of rev-vdW-DF2's simulation at 275 °C, on each nm². Only the largest amounts are given.", "doses": [{"dose": "Rh(CH2CHCH2)(CO)2", "gases_given_off_less_taken_up": {"CO(g)": 14, "Rh(CH2CHCH2)(CO)2(g)": -6.8, "CH3CHCH2(g)": 3.1, "CH2CCH2(g)": 0.41, "H2(g)": 0.26, "C2H2(g)": 0.085}, "left_after_its_purge": {"Si*": 10, "CH2CHCH*": 3.1, "SiCH2CHCH2*": 0.16}, "change_in_solids": {"RhSi(s)": 12, "Rh3Si4(s)": -1.9}}, {"dose": "SiH4", "gases_given_off_less_taken_up": {"H2(g)": 15, "SiH4(g)": -9.1, "CH3CHCH2(g)": 3.3}, "left_after_its_purge": {"Si*": 15}, "change_in_solids": {"RhSi(s)": -12, "Rh3Si4(s)": 4.2}}]}, "simulated_window_up_to_400_°C": {"rev-vdW-DF2": "225 to 325 °C", "r²SCAN+rVV10": "350 °C", "optB88-vdW": "200 to 350 °C", "RPBE": "125 to 250 °C", "agreement": "All have one, but no temperature is in all of them.", "rev-vdW-DF2, if every adsorbate crowds every other": "200 and 250 to 275 °C", "rev-vdW-DF2, if the steps whose tops weren't found have no barrier": "225 to 325 °C", "what the precursor's own deposition leaves of each window if its carbon can also become graphite with no barrier": {"rev-vdW-DF2": "225 to 325 °C", "r²SCAN+rVV10": "350 °C", "optB88-vdW": "200 to 350 °C", "RPBE": "125 to 250 °C"}, "caveat": "Within rev-vdW-DF2's window, a long dose of the precursor by itself favours solid C. It might go on decomposing on that solid, which the model can't show, so a real window may end far lower.", "solids_within_a_cycle": "At 275 °C rev-vdW-DF2 favours solid C after Rh(CH2CHCH2)(CO)2, by 1.85 eV an atom. The model keeps such atoms on top, for another dose to remove, so a real film may be less pure, or that solid.", "self-limited growth, without the window's other conditions": {"rev-vdW-DF2": "175 to 325 °C", "r²SCAN+rVV10": "225 to 350 °C", "optB88-vdW": "150 to 350 °C", "RPBE": "125 to 250 °C"}}}